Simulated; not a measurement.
{"formula": "ZnVO3", "space_group": "Cmcm", "property": "Raman spectrum", "method": {"name": "harmonic modes at Γ, from force constants by displacements in r²SCAN+U, and Raman tensors by perturbation theory in PBEsol, with Placzek's formula for a powder's areas at 532 nm and 300 K, off resonance", "program": "The DFT code, with our own scripts for the modes, their symmetries and their areas", "known_error": "In our tests on 11 magnets with a gap, ten of them with a U, half of 62 measured Raman lines were met within 1.2%, and nine in ten within 3.8%."}, "notes": ["Strongest means of largest area. Widths aren't calculated, and a narrow line may stand taller.", "At third order the DFT code takes a magnet only in a GGA without a U, whose gap is usually far too narrow, and the response may then be several times too large. So the lines' areas, the permittivity and any longitudinal frequency are unsettled, and nothing that rests on them counts as a value.", "Only a few kinds of bond are examined in naming a mode's motion, so it may also stretch others.", "Scattering by magnons is left out.", "The remaining notes are on the crystal's structure and ground state.", "r²SCAN+U can choose the wrong magnetic order, or give one to a crystal that really has none.", "A U can give moments to a compound with one d electron that really has none, as it does the metal SrVO₃, and VO₂, whose ions really pair."], "caution": "Some of these results are doubtful; see the notes after them.", "structure": {"cell": {"a": 5.266, "b": 10.141, "c": 5.217}, "sites": [["Zn", "4c", 0, 0.0775, 0.25], ["V", "4c", 0, 0.4281, 0.25], ["O", "4c", 0, 0.2653, 0.25], ["O", "8e", 0.2639, 0, 0]], "relaxed_in": "r²SCAN+U (U = 1 eV on V)", "starting_structure": "a guess, made by putting other elements into another crystal's structure, and relaxing or resizing it with learned potentials"}, "values": {"lines_allowed_by_symmetry": 15, "strongest_line_cm-1": null, "strongest_line_percent_of_area": null, "strongest_line_efficiency_1e-9_per_cm_per_sr": null, "total_efficiency_1e-9_per_cm_per_sr": null, "lines": [{"frequency_cm-1": 81, "symmetry": "B1g", "area_percent_of_strongest": null, "kinetic_energy_and_motion": "O 75%"}, {"frequency_cm-1": 167, "symmetry": "B1g", "area_percent_of_strongest": null, "kinetic_energy_and_motion": "Zn 83%, O 15%"}, {"frequency_cm-1": 174, "symmetry": "Ag", "area_percent_of_strongest": null, "kinetic_energy_and_motion": "Zn 76%, V 17%"}, {"frequency_cm-1": 176, "symmetry": "B3g", "area_percent_of_strongest": null, "kinetic_energy_and_motion": "O 50%, Zn 40%"}, {"frequency_cm-1": 190, "symmetry": "B3g", "area_percent_of_strongest": null, "kinetic_energy_and_motion": "Zn 55%, O 45%"}, {"frequency_cm-1": 194, "symmetry": "B2g", "area_percent_of_strongest": null, "kinetic_energy_and_motion": "O 100%"}, {"frequency_cm-1": 318, "symmetry": "B1g", "area_percent_of_strongest": null, "kinetic_energy_and_motion": "V 64%, O 36%"}, {"frequency_cm-1": 349, "symmetry": "B1g", "area_percent_of_strongest": null, "kinetic_energy_and_motion": "O 82%, V 16%"}, {"frequency_cm-1": 363, "symmetry": "Ag", "area_percent_of_strongest": null, "kinetic_energy_and_motion": "V 57%, Zn 24%, O 19%"}, {"frequency_cm-1": 432, "symmetry": "B3g", "area_percent_of_strongest": null, "kinetic_energy_and_motion": "V 75%, O 20%"}, {"frequency_cm-1": 440, "symmetry": "B2g", "area_percent_of_strongest": null, "kinetic_energy_and_motion": "O 100%; stretches V–O"}, {"frequency_cm-1": 590, "symmetry": "B1g", "area_percent_of_strongest": null, "kinetic_energy_and_motion": "O 92%; stretches V–O"}, {"frequency_cm-1": 613, "symmetry": "B3g", "area_percent_of_strongest": null, "kinetic_energy_and_motion": "O 85%, V 15%; stretches V–O"}, {"frequency_cm-1": 663, "symmetry": "Ag", "area_percent_of_strongest": null, "kinetic_energy_and_motion": "O 94%; stretches V–O"}, {"frequency_cm-1": 980, "symmetry": "Ag", "area_percent_of_strongest": null, "kinetic_energy_and_motion": "O 80%, V 20%; stretches V–O"}], "optical_modes_by_where_symmetry_allows_them": {"Raman": "4Ag + 5B1g + 2B2g + 4B3g", "infrared": "4B1u + 4B2u + 3B3u", "neither Raman nor infrared": "Au"}, "mean_electronic_permittivity_in_PBEsol": null}, "ground_state": {"method": "r²SCAN+U", "program": "dft", "energy_above_hull_meV_per_atom": 5, "magnetic_order": "ferromagnetic", "kind_of_order_is_decided_in_this_method": false}, "notes_on_the_results": {"notes": ["Those differ slightly, which adds to the error of any difference between the runs, and can by itself fail a check.", "By the unsettled areas, the line of largest area, at 980 cm⁻¹ and of symmetry Ag, has an efficiency of 2253 × 10⁻⁹ per cm and steradian, and 52% of the area of all the lines. Together, they have 4332 × 10⁻⁹ per cm and steradian.", "In the vibration at 980 cm⁻¹, with the largest move of an atom taken as 0.1 Å, the first-order changes of length include 0.00 to +0.13 Å for V–O (1.65 to 1.94 Å long, and changing most at 1.65) and −0.10 to −0.01 Å for Zn–O (1.90 to 2.06 Å long, and changing most at 1.90).", "For the three strongest lines by the unsettled areas, the sites with at least 15% of the kinetic energy are: O1 (79%) and V (20%) in the Ag line at 980 cm⁻¹; Zn (76%) and V (17%) in the Ag line at 174 cm⁻¹; O2 (94%) in the Ag line at 663 cm⁻¹. An element's sites are numbered in the structure's order.", "With a least direct gap of only 0.94 eV in PBEsol, the Raman strengths are rough, and in our test a gap of 1.2 eV gave ZnO the wrong strongest line. They grow fast as a gap narrows, so any error in the gap shows in them, and a laser of 2.33 eV that is near the real gap, or above it, gives other strengths, by resonance.", "A separate calculation of its harmonic spectrum, by frozen waves, found no imaginary mode at its own wavevectors.", "The remaining notes are on the crystal's structure and ground state.", "The magnetic order is undecided, since the lowest states are too close to rank with confidence.", "The gap depends on the order: in r²SCAN+U and on the same k-points, another state, with opposed spins and no net moment, has a gap that is 0.19 eV wider."]}, "run_times": {"this_property": ["r²SCAN+U finite-difference Γ-point phonons with their ground state (10 atoms, 5×5×5 k-mesh, spin-polarised): 61 s on 16 vCPUs (AMD EPYC).", "PBEsol single point (10 atoms, 72 k-points, spin-polarised): 6 s on 4 vCPUs (AMD EPYC).", "PBEsol DFPT Raman tensors and χ⁽²⁾ with their ground state (10 atoms, 5×5×5 k-mesh, 6×6×6 k-mesh for the field's response in a reduced basis, spin-polarised): 7.1 min on 16 vCPUs (AMD EPYC).", "PBEsol single point, 2 runs (10 atoms, spin-polarised): 6 s (72 k-points) and 17 s (300 k-points) on 4 vCPUs (AMD EPYC).", "PBEsol single point with band energies (10 atoms, 300 k-points, bands at 166 k-points, spin-polarised): 15 s on 16 vCPUs (AMD EPYC).", "PBEsol single point with band energies, 2 runs (10 atoms, 300 k-points, spin-polarised): 17 s (bands at 22 k-points) and 17 s (bands at 11 k-points) on 4 vCPUs (AMD EPYC).", "Together these used 2.3 vCPU-hours."]}}